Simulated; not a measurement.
{"property": "capture of carriers at a defect's level", "host": "monoclinic HfO₂", "formula": "HfO2", "space_group": "P2_1/c", "defect": "C on a site of O next to Mg on a site of Hf", "symbol": "C_O–Mg_Hf", "level": "(+3/+2)", "lies_on": "site 2 of O's 2 kinds (3 Hf at a mean 2.08 Å in the crystal)", "method": "Every value is calculated by DFT, and not measured, in our plane-wave PAW DFT code. Each is under its method's name: the screened hybrid HSE06; DD-r²SCAN, which is r²SCAN with a share of 1/ε∞ = 0.22 of unscreened exact exchange; the middle-range hybrid HISS; or plain r²SCAN, whose gap is too narrow. The cell has 144 sites, on r²SCAN's lattice, with one mean-value k-point and smooth cutoffs centred on 510 eV (HSE06 and HISS) and 540 eV (DD-r²SCAN and r²SCAN). Each charge's start came from a search of many sites, shapes and spins in r²SCAN and HSE06, on an earlier build. HSE06 relaxed those starts. To find two states that a downhill path joins, one charge's structure is then given the other charge and relaxed. Each method relaxed both states at those spins, and followed each along the line through the minima, with closed shells kept unpolarised. Lower electronic states were searched for at both minima's structures, and not at the other points. The points take a looser SCF tolerance than the default, which moved a test's energy by under 0.2 meV. Where the carrier leaves its orbital on the defect, the difference of the two curves is extended as a straight line. Levels have Kumagai and Oba's correction (Phys. Rev. B 89, 195205), and count from that method's own band edges. The ions beyond the cell are added, as a second vibration that a point charge displaces, to the relaxation energies, Huang–Rhys factors, light, barriers and cross-sections. Cross-sections follow Alkauskas, Yan and Van de Walle (Phys. Rev. B 90, 075202), on each method's anharmonic curves. All take HSE06's electron–phonon coupling with the bands within 26 meV of the edge, uncorrected for the cell's charge, and a point charge's Sommerfeld factor at HSE06's harmonic mean mass. That analysis is by our own code. There is no spin–orbit coupling, dispersion term, vibrational entropy or narrowing of the gap by vibrations.", "lab_check": {"result": "This kind missed most of the marks that were set before it was compared with measurements. Only its levels passed. The figures are HSE06's, mostly for Si, Ge and GaN, and no gate oxide or silicon nitride was checked.", "levels": "Passed in HSE06 and DD-r²SCAN, and missed in the other two. 55 of 57 were found, and missed by 0.13 eV on average (10% of the gap), and by up to 0.67. DD-r²SCAN's missed by 0.13, HISS's by 0.18 and r²SCAN's by 0.28. Differences within a host missed by 0.14 eV, which is 90% of their mean size, though those over 0.2 eV had the right sign in 93% of pairs. The only three in oxides (Ga₂O₃ and ZnO) were all about 0.4 eV too shallow (34 to 71% of their depth). HSE06's gaps of GaN and AlN are 8% too narrow, and the other hybrids' 5 to 16% too wide. Oxides' gaps may be further off.", "relaxation_energies": "Missed. 20 were too large by 0.17 eV on average (53% of the measured mean), as an offset and not a factor, and the other hybrids' were larger still. In GaN about 0.07 eV of that comes from how the measured ones are defined. Changes within a host were good to 28%, and those over 0.1 eV had the right sign in 96% of pairs. Ten phonon energies were 37% too low, largely as they leave out the ions beyond the cell.", "light": "Missed. All 16 energies were too low, by 0.45 eV on average (17%; DD-r²SCAN's missed by 12% and HISS's by 11%) and by up to 1.3 in ZnO, though changes over 0.2 eV within a host all had the right sign. Ten widths in GaN were within 11% on average, but their order was unreliable.", "cross_sections": "Missed badly. 30 of 44 got a value. The 16 that release under three times their relaxation energy were off by a median factor of 10, and by up to 10⁵. The other 14 were off by a median factor of about 6,000, and by up to 10¹⁰ or more, nearly all too low, as were all 7 at attractive centres.", "barriers": "Missed. The cross-sections' own had a value for only 11, which missed by 0.02 eV on average, or as much as their size. Of the 16 classical barriers on the curves, 8 were under 0.1 eV, and the rest were 0.12 to 2.3 eV. So a high barrier or a small cross-section here doesn't show that the real capture is slow."}, "known_error": "A random sample, of 69 levels of 25 defects, was repeated in HSE06 in a cell about twice as large, at one k-point. In gaps over 2 eV the levels moved by 0.3% of the gap on average, the relaxation energies by 1.5% of their mean and the barriers by 5% of theirs. In narrower gaps those were 1.3%, 7% and 27%, the last mostly in a few cases. Cross-sections typically moved under twofold, but at worst by over 10⁵ (in Ge). By the later, fuller set of those repeats, about one in nine distances between the minima, and one in seven Huang–Rhys factors, moved by 10% or more. Searching 26 crossings in all coordinates changed their barriers by about 20% of their mean, and lowered 5 by over 0.1 eV. In a small cell, VASP's HSE06 repeated 172 sums of the two relaxation energies to 0.3% of their mean in the wider gaps, and to 0.5% in the narrower. In one more it ended in another electronic state, and was 55% higher. A barrier that rests on an extended curve is rough. Searching 61 defects again, with three times the random moves, found a lower state at 7 of their 183 stable charges (4%).", "definitions": "Q is the mass-weighted distance along the straight line from the higher charge's minimum (x = 0) to the lower's (x = 1). A charge's relaxation energy is its energy at the other's structure above its own minimum. Its phonon energy is from the cell's curvature along Q about that minimum, and its Huang–Rhys factor counts the phonons in its relaxation. A barrier on the curves is the least classical energy at which the two states meet, with the carrier at its band's edge. Tunnelling or a crossing off the line can make a real activation energy far lower, and a repulsive centre's field adds to it. Marcus's is (released − λ)²/4λ, for the mean relaxation energy λ, where the two are within twofold. A capture is inverted if it releases more than the final charge's relaxation energy. Light's energies are vertical ones, between the level and that band's edge. They're given where they lie in the gap and both charges keep the carrier on the defect, and don't show that it glows. A width is at half height, for a Gaussian. It takes one vibration along the line for all those in the cell, and so is narrower than they would give wherever soft and stiff ones both take part. A cross-section is for direct capture by many phonons alone, into one final structure, and is the coefficient over √(3kT/m), with the density-of-states mass. It leaves out capture through excited or hydrogen-like states, other vibrations, Auger capture and light, so a real one can be far larger. The carrier is taken to be in its band, though many oxides trap holes by themselves. A host's atom between the sites, with an empty site beside it, has sometimes just swung aside by about 1 Å, with its bonds whole. A small v is a vacancy.", "notes_with_values_in_HSE06_unless_they_name_another_method": ["In this host HSE06 traps a hole with no defect, about 0.11 eV from its band's edge. So a defect binds one only by as much as its level is deeper than that.", "Some of these results are doubtful; see the notes after them."], "band_gap_eV": {"HSE06": 5.72, "DD-r²SCAN": 6.58, "HISS": 6.58, "r²SCAN": 4.59}, "level_above_valence_band_eV": {"HSE06": 1.18, "DD-r²SCAN": 1.59, "HISS": 1.72, "r²SCAN": 0.36}, "distance_between_the_minima_u½Å": {"HSE06": 5.35, "DD-r²SCAN": 5.37, "HISS": 5.48, "r²SCAN": 5.13}, "longest_move_of_an_atom_Å": {"HSE06": 0.5, "DD-r²SCAN": 0.51, "HISS": 0.52, "r²SCAN": 0.48}, "part_of_each_relaxation_energy_from_ions_beyond_the_cell_eV": 0.28, "states": [{"charge": 3, "net_spin_μB": 1, "structure_in_HSE06": "One Mg lies 0.42 Å from a 7-fold site of Hf, with 6 O at 1.99 to 2.29 Å and 1 C at 2.46 Å. One C lies between the sites, with 3 O at 1.31 to 1.41 Å, 2 Hf at 2.45 to 2.54 Å and 1 Mg at 2.46 Å. A 3-fold site of O is empty, 2.40 Å from the Mg and 1.57 Å from the C. Those two atoms are 2.46 Å apart.", "relaxation_is_a_rough_one_from_an_extended_curve_in": "HSE06, DD-r²SCAN and r²SCAN", "relaxation_energy_eV": {"HSE06": 2.0, "DD-r²SCAN": 2.09, "HISS": 2.27, "r²SCAN": 1.73}, "phonon_energy_meV": {"HSE06": 49, "DD-r²SCAN": 49, "HISS": 52, "r²SCAN": 45}, "Huang_Rhys_factor": {"HSE06": 39.0, "DD-r²SCAN": 40.0, "HISS": 42.0, "r²SCAN": 36.0}}, {"charge": 2, "net_spin_μB": 0, "structure_in_HSE06": "One Mg lies 0.56 Å from a 7-fold site of Hf, with 6 O at 1.96 to 2.46 Å and 1 C at 2.35 Å. One C lies between the sites, with 2 O at 1.29 to 1.32 Å, 1 Mg at 2.35 Å and 2 Hf at 2.41 to 2.61 Å. A 3-fold site of O is empty, 2.50 Å from the Mg and 1.23 Å from the C. Those two atoms are 2.35 Å apart. Of the host's other atoms, these have drawn apart: Hf–O from 2.04 to 2.68 Å.", "relaxation_energy_eV": {"HSE06": 2.25, "DD-r²SCAN": 2.34, "HISS": 2.36, "r²SCAN": 2.21}, "phonon_energy_meV": {"HSE06": 33, "DD-r²SCAN": 34, "HISS": 34, "r²SCAN": 33}, "Huang_Rhys_factor": {"HSE06": 63.0, "DD-r²SCAN": 65.0, "HISS": 65.0, "r²SCAN": 62.0}}], "electron_capture": {"reaction": "C_O–Mg_Hf(+3) + e⁻ → C_O–Mg_Hf(+2)", "centre": "attractive", "energy_released_eV": {"HSE06": 4.54, "DD-r²SCAN": 4.99, "HISS": 4.86, "r²SCAN": 4.22}, "barrier_on_the_curves_eV": {"HSE06": "over 2.5", "DD-r²SCAN": "over 2.5", "HISS": "over 2.5"}, "Marcus's_barrier_eV": {"HSE06": 0.68, "DD-r²SCAN": 0.87, "HISS": 0.7, "r²SCAN": 0.64}, "emitted_light_eV": {"HSE06": 2.29, "DD-r²SCAN": 2.64, "HISS": 2.5, "r²SCAN": 2.01}, "its_width_at_0_K_eV": {"HSE06": 0.48, "DD-r²SCAN": 0.49, "HISS": 0.49, "r²SCAN": 0.48}, "doubts_on_the_cross_section": "An attractive centre often captures much faster through its hydrogen-like states.", "direct_multiphonon_cross_section_at_300_K_cm²": {"HSE06": "under 1e-24", "DD-r²SCAN": "under 1e-24", "HISS": "under 1e-24", "r²SCAN": 1.1e-24}, "in_HSE06": {"coupling_eV_per_u½Å": 0.035, "coupling_taken_at": "C_O–Mg_Hf(+3)", "Sommerfeld_factor_at_300_K": 31.0}}, "hole_capture": {"reaction": "C_O–Mg_Hf(+2) + h⁺ → C_O–Mg_Hf(+3)", "centre": "repulsive", "energy_released_eV": {"HSE06": 1.18, "DD-r²SCAN": 1.59, "HISS": 1.72, "r²SCAN": 0.36}, "barrier_rests_on_an_extended_curve_in": "DD-r²SCAN and r²SCAN", "barrier_on_the_curves_eV": {"DD-r²SCAN": 0.06, "HISS": 0.08}, "Marcus's_barrier_eV": {"HSE06": 0.1, "DD-r²SCAN": 0.04, "HISS": 0.04, "r²SCAN": 0.33}, "absorbed_light_that_frees_the_carrier_eV": {"HSE06": 3.43, "DD-r²SCAN": 3.94, "HISS": 4.08, "r²SCAN": 2.57}, "no_cross_section": "No usable electron–phonon coupling was obtained."}, "agreement_between_methods": {"the_level_lies": {"in the gap's lower half": "HSE06, DD-r²SCAN, HISS and r²SCAN"}, "the_lower_barrier_on_the_curves_is": {"the hole's": "HSE06, DD-r²SCAN, HISS and r²SCAN"}, "the_electron's_capture_is": {"inverted": "HSE06, DD-r²SCAN, HISS and r²SCAN"}, "the_hole's_capture_is": {"not inverted": "HSE06, DD-r²SCAN, HISS and r²SCAN"}, "range_of_λ_among_the_hybrids_as_percent_of_its_mean": 9}, "atoms_in_HSE06": {"orbital_that_takes_the_carrier": "By Löwdin's projections at x = 0.4 and one k-point, which can make like atoms differ, it has 37% on C1 (mostly p), 14% on O1 (mostly p), 11% on Hf1 (mostly d), 10% on O3 (mostly p) and 8% on O2 (mostly p), and 2% on the half of the atoms that is furthest from the defect.", "bonds_and_near_distances_that_change_most_Å_from_+3_to_+2": ["O3–C1 1.408 → 2.232", "O3–Hf6 2.762 → 2.204", "Hf3–O1 2.746 → 2.436", "O3–Hf4 2.390 → 2.161", "O2–Mg1 2.289 → 2.459", "Hf5–O1 2.519 → 2.678"], "columns": "atom | place at x = 0, in Å from the defect's middle | move to x = 1, in Å | moments at x = 0 and 1, in μB | Bader charges likewise", "nearest_atoms": ["Mg1 | 1.27 -0.86 -0.08 | 0.14 -0.01 0.02 | 0.01 0.00 | 1.76 1.75", "C1 | -0.99 0.02 -0.52 | 0.33 0.18 0.16 | 0.37 0.00 | 1.56 1.11", "O1 | -0.84 -1.14 0.07 | 0.05 0.07 -0.20 | 0.16 0.00 | -1.31 -1.35", "O2 | -0.14 0.17 -1.56 | 0.02 0.17 0.01 | 0.10 0.00 | -1.31 -1.34", "O3 | -2.30 0.34 -0.93 | -0.44 0.14 -0.19 | 0.10 0.00 | -1.28 -1.37", "O4 | 1.62 -2.21 1.35 | 0.01 0.00 0.00 | 0.00 0.00 | -1.44 -1.45", "O5 | 2.02 -2.26 -1.33 | 0.02 0.00 0.00 | 0.00 0.00 | -1.44 -1.45", "O6 | 2.45 0.46 -1.17 | 0.02 0.01 -0.01 | 0.00 0.00 | -1.45 -1.46", "O7 | 1.84 0.41 1.48 | 0.04 0.00 0.01 | 0.01 0.00 | -1.45 -1.46", "Hf1 | -2.16 2.07 0.40 | 0.03 -0.09 -0.11 | 0.12 0.00 | 2.68 2.71", "Hf2 | 0.53 1.54 2.61 | -0.01 -0.01 -0.03 | 0.02 0.00 | 2.75 2.75", "Hf3 | -1.69 -1.19 -2.54 | 0.01 0.09 0.15 | 0.01 0.00 | 2.71 2.73", "O8 | -1.22 2.54 2.13 | 0.00 -0.03 -0.04 | 0.01 0.00 | -1.37 -1.37", "O9 | -0.69 0.01 3.16 | 0.00 -0.01 0.00 | 0.00 0.00 | -1.36 -1.36", "Hf4 | -4.27 -0.69 -0.04 | 0.00 0.03 -0.06 | 0.00 0.00 | 2.77 2.77", "Hf5 | -2.04 -3.33 0.41 | -0.03 -0.03 0.01 | 0.01 0.00 | 2.78 2.77", "Hf6 | -3.87 1.57 -2.84 | 0.03 -0.07 0.10 | 0.00 0.00 | 2.77 2.78", "O10 | -4.76 -0.03 -1.95 | -0.21 -0.02 -0.07 | 0.01 0.00 | -1.38 -1.36"]}, "curves_in_HSE06": {"columns": "x | Q in u½Å | the cell's energy in eV above its own minimum, of C_O–Mg_Hf(+3) | of C_O–Mg_Hf(+2). Brackets mark a point that the curve leaves out, as one charge's electrons are changing their state there or before it, and a dash one that wasn't obtained.", "points": ["-0.40 | -2.16 | 2.669 | 5.927", "-0.32 | -1.73 | 1.448 | 4.461", "-0.23 | -1.24 | 0.612 | 3.335", "-0.19 | -1.03 | 0.394 | 2.995", "0.00 | 0.00 | 0.000 | 1.961", "0.20 | 1.07 | 0.188 | 1.427", "0.40 | 2.14 | 0.514 | 0.960", "0.60 | 3.21 | 0.850 | 0.495", "0.80 | 4.28 | 1.212 | 0.138", "1.00 | 5.35 | (1.512) | 0.000", "1.21 | 6.45 | (1.685) | 0.174", "1.38 | 7.38 | (2.121) | 0.623", "1.55 | 8.31 | (2.911) | 1.428", "1.73 | 9.23 | (4.103) | 2.635"]}, "host_crystal": {"primitive_cell_Å": ["5.1136 0.0000 -0.0068", "0.0000 5.1816 0.0000", "-0.8647 0.0000 5.2237"], "supercell_matrix": [[-1, 2, -1], [1, 2, 1], [2, -1, -1]], "nearest_image_Å": 12.4, "means_over_directions_in_r²SCAN": {"optical_permittivity": 4.55, "static_permittivity": 17.6, "mean_longitudinal_optical_phonon_meV": 83}, "masses_of_one_band_and_valley_in_HSE06": {"electron": {"density_of_states": 1.6, "harmonic_mean": 1.3}, "hole": {"density_of_states": 3.1, "harmonic_mean": 2.7}}}, "notes_on_the_results": {"notes_with_values_in_HSE06_unless_they_name_another_method": ["This C_O–Mg_Hf(+3) lies 0.28 eV above the lowest that was found at that charge, and so is metastable. The level between the two charges' lowest states is at 1.47 eV from the valence band's edge.", "In C_O–Mg_Hf(+3), C has left its site.", "C_O–Mg_Hf(+3) is never the lowest charge (a negative U), by at least 0.97 eV: +4 and +2 are equal at 2.44 eV from the valence band's edge.", "In C_O–Mg_Hf(+2), C has left its site.", "In HSE06, DD-r²SCAN and HISS the bound on the electron's barrier holds only on this straight line. Two parabolas with the mean relaxation energy would cross at under half that height, so a bent path may be far lower."]}, "run_times": ["HSE06 relaxation and search for lower electronic states in our DFT code, 4 runs (144 atoms): 34 to 45 s each on one H100.", "HSE06 in our DFT code: both charges' relaxations, the points of both curves, and the searches for lower electronic states (144 atoms): 279 s on one H100.", "HSE06 relaxation of the perfect supercell, and band edges in the primitive cell, in our DFT code (144 atoms): 19 s on one H200.", "HSE06 electron–phonon couplings with the band edges in our DFT code (144 atoms): 107 s on one H100.", "DD-r²SCAN in our DFT code: both charges' relaxations, the points of both curves, and the searches for lower electronic states (144 atoms): 354 s on one H100.", "DD-r²SCAN relaxation of the perfect supercell, and band edges in the primitive cell, in our DFT code (144 atoms): 17 s on one H200.", "HISS in our DFT code: both charges' relaxations, the points of both curves, and the searches for lower electronic states (144 atoms): 280 s on one H100.", "HISS relaxation of the perfect supercell, and band edges in the primitive cell, in our DFT code (144 atoms): 49 s on one H200.", "r²SCAN in our DFT code: both charges' relaxations, the points of both curves, and the searches for lower electronic states (144 atoms): 1,832 s on 32 vCPUs (AMD EPYC 9755).", "r²SCAN relaxation of the perfect supercell, and band edges in the primitive cell, in our DFT code (144 atoms): 20 s on 32 vCPUs (AMD EPYC)."]}